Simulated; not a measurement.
{"formula": "NiV3(PO4)4", "space_group": "Pm", "property": "relaxed structure and formation energy", "method": {"name": "r²SCAN+U (U = 2.4 eV on Ni and 1 eV on V)", "program": "dft", "known_error": "On oxides and halides with a U in our tests, it missed measured formation enthalpies by 0.03 eV per atom and volumes by 1% on average. Its competing phases and elements may have used any of our builds. Put on one zero, their energies agreed within 0.13 meV per atom in nine of ten, but about one magnetic run in fifty ended in another state."}, "notes": ["A learned potential took the relaxation's first steps, and DFT finished it. No distortion of lower symmetry was looked for, except any that an order of spins or orbitals brings, so the crystal may be unstable against one.", "The hull is built from a list of measured and predicted phases of these elements, in the same method. Most of those were relaxed by a learned potential and then loosely by DFT, which in a few left the potential's cell as it was.", "The energies of the metals with a U, and of O₂, F₂ and Cl₂, each have a shift that is fitted to measured formation enthalpies.", "A label such as V1 counts that element's sites, in the structure's order.", "The formation energy is relative to Ni's fitted energy, V's fitted energy, black P (measured enthalpies usually start from red P or else from white P, which lies higher) and O₂'s fitted energy.", "In our tests on oxides, the gap in r²SCAN with a U missed measured ones by 0.5 eV on average, and was about as often too wide as too narrow.", "r²SCAN+U can choose the wrong magnetic order, or give one to a crystal that really has none."], "caution": "Some of these results are doubtful; see the notes after them.", "values": {"formation_energy_eV_per_atom": -2.397, "energy_above_hull_meV_per_atom": 46, "band_gap_eV": 0.16, "gap_is_direct": false, "least_direct_gap_eV": 0.32, "density_g_per_cm3": 3.63, "volume_Å3_per_atom": 11.27, "magnetic_order": "ferromagnetic", "kind_of_order_is_decided_in_this_method": true, "net_moment_μB_per_formula_unit": 7.0, "dimensions_of_bonding": 3, "is_polar": true, "nearest_neighbours_Å": {"P–O": 1.49, "V–O": 1.9, "Ni–O": 1.93}, "neighbours": {"Ni": "6 O at 1.93 to 2.28 Å [NiO₆ octahedron, uneven bonds, angles 65 to 110°]", "V1 and V3": "6 O at 1.91 to 2.09 Å [VO₆ octahedron, angles 70 to 108°]", "V2": "6 O (3 at 1.90, 1 at 1.93 and 2 at 2.06 Å) [VO₆ octahedron, angles 69 to 120°]", "P1, P2, P3 and P4": "4 O at 1.49 to 1.59 Å", "O1, O3, O5, O6, O7 and O8": "1 P at 1.51 to 1.53 Å and 1 V at 1.90 to 1.96 Å (P–O–V 134 to 146°)", "O2 and O4": "1 P at 1.49 Å and 1 Ni at 1.93 to 1.95 Å (P–O–Ni 128 to 137°)", "O9 and O11": "1 P at 1.56 to 1.59 Å, 1 V at 1.90 to 2.06 Å and 1 Ni at 2.08 to 2.28 Å", "O10 and O12": "1 P at 1.57 to 1.58 Å and 2 V at 2.04 to 2.09 Å"}, "shortest_distances_of_other_pairs_Å": {"V–V": 3.75, "Ni–V": 3.77}, "lowest_mixture_of_other_formulas": [{"formula": "VPO4", "space_group": "Cmcm", "share_of_atoms": 0.5, "formation_energy_eV_per_atom": -2.574, "structure_is_from": "the Materials Project"}, {"formula": "Ni(VO)2(PO4)2", "space_group": "P2_1/c", "share_of_atoms": 0.208, "formation_energy_eV_per_atom": -2.372, "structure_is_from": "the Materials Project"}, {"formula": "Ni2P2O7", "space_group": "P2_1/c", "share_of_atoms": 0.153, "formation_energy_eV_per_atom": -2.1, "structure_is_from": "the Materials Project"}, {"formula": "VP2O7", "space_group": "P-1", "share_of_atoms": 0.139, "formation_energy_eV_per_atom": -2.462, "structure_is_from": "Alexandria"}], "energy_above_that_mixture_meV_per_atom": 46}, "structure": {"cell": {"a": 4.795, "b": 5.737, "c": 9.833, "beta": 90.39}, "sites": [["Ni", "1a", 0.0184, 0, 0], ["V", "1a", 0.4325, 0, 0.5057], ["V", "1b", 0.5211, 0.5, 0.0506], ["V", "1b", 0.9304, 0.5, 0.5419], ["P", "1a", 0.5409, 0, 0.1831], ["P", "1a", 0.8629, 0, 0.6831], ["P", "1b", 0.0823, 0.5, 0.8709], ["P", "1b", 0.3596, 0.5, 0.3646], ["O", "1a", 0.1712, 0, 0.6515], ["O", "1a", 0.2312, 0, 0.1672], ["O", "1a", 0.6269, 0, 0.3312], ["O", "1a", 0.8024, 0, 0.8317], ["O", "1b", 0.1187, 0.5, 0.7185], ["O", "1b", 0.294, 0.5, 0.2125], ["O", "1b", 0.6698, 0.5, 0.3906], ["O", "1b", 0.7708, 0.5, 0.9013], ["O", "2c", 0.2402, 0.2968, 0.9439], ["O", "2c", 0.2115, 0.2928, 0.4384], ["O", "2c", 0.684, 0.2126, 0.1066], ["O", "2c", 0.713, 0.2073, 0.6058]], "relaxed_in": "r²SCAN+U (U = 2.4 eV on Ni and 1 eV on V)", "before_relaxation": {"source": "a calculated one from the Materials Project", "space_group": "Pm", "cell": {"a": 4.855, "b": 5.868, "c": 10.019, "beta": 90.33}, "sites": [["Ni", "1a", 0, 0, 0], ["V", "1a", 0.4421, 0, 0.5039], ["V", "1b", 0.4991, 0.5, 0.0528], ["V", "1b", 0.9371, 0.5, 0.5462], ["P", "1a", 0.5217, 0, 0.1797], ["P", "1a", 0.8761, 0, 0.6812], ["P", "1b", 0.0577, 0.5, 0.8763], ["P", "1b", 0.3706, 0.5, 0.3689], ["O", "1a", 0.1838, 0, 0.6528], ["O", "1a", 0.213, 0, 0.1657], ["O", "1a", 0.6152, 0, 0.3245], ["O", "1a", 0.8066, 0, 0.8274], ["O", "1b", 0.1084, 0.5, 0.7265], ["O", "1b", 0.294, 0.5, 0.2192], ["O", "1b", 0.6809, 0.5, 0.3904], ["O", "1b", 0.7452, 0.5, 0.9013], ["O", "2c", 0.2122, 0.3004, 0.9509], ["O", "2c", 0.2233, 0.2959, 0.4426], ["O", "2c", 0.6631, 0.2097, 0.1026], ["O", "2c", 0.7271, 0.2042, 0.6034]]}}, "notes_on_the_results": {"notes": ["Through its 6 O, Ni shares an edge with 1 P, and corners with 4 V and 4 P. Through their 6 O, V1 and V3 each share an edge with 1 P, and corners with 4 V (V–O–V 129 to 131°) and 4 P. Through its 6 O, V2 shares an edge with 1 P, and corners with 4 Ni and 4 P. Through its 4 O, each P shares edges with 0 to 1 Ni and 0 to 1 V, and corners with 0 to 2 Ni and 2 to 4 V.", "No other structure of this formula was found to lie lower.", "Occupations of the d shells' natural orbitals, out of 1 for each spin, with U = 2.4 eV on Ni and 1 eV on V: Ni, majority 1.00 × 3, 0.99 × 2 and minority 1.00 × 3, 0.14, 0.08; V1, majority 0.98, 0.96, 0.23, 0.21, 0.16 and minority 0.20, 0.18, 0.11, 0.07, 0.06; V2, majority 0.99, 0.31 × 2, 0.28, 0.22 and minority 0.27, 0.25, 0.17, 0.15, 0.11; V3, majority 0.99, 0.97, 0.23, 0.21, 0.16 and minority 0.20, 0.18, 0.10, 0.07, 0.06.", "The electrons with a U may settle in several states, and this is the lowest that a search found in this cell.", "The band gap is indirect, from the zone-boundary point k = (0, 0.5, 0.5) to the zone-boundary point k = (0.5, 0.5, −0.5). Both edges of the gap belong to the majority spin. The least direct gap within one spin lies at the zone-boundary point k = (0, 0.5, 0.5). Here k is in the reciprocal axes of the conventional cell."]}, "run_times": {"relaxation_and_ground_state": ["The learned potential PET-OMat, first guess at the structure, which DFT may not use (24 atoms): 15 s on 4 vCPUs (AMD EPYC).", "r²SCAN+U single point, 5 runs (24 atoms): from 16 s (48 k-points, light settings) to 51 s (36 k-points, spin-polarised) on 4 vCPUs (AMD EPYC), summing to 2.6 min.", "r²SCAN+U single point, 46 runs (spin-polarised): from 15 s (24 atoms, 48 k-points, light settings) to 1.7 min (96 atoms, 24 k-points, light settings) on 16 vCPUs (AMD EPYC), summing to 23 min.", "r²SCAN+U search for the lowest filling of the orbitals, 2 runs (24 atoms, 12 k-points, spin-polarised, light settings): 36 s to 4.0 min each on 4 vCPUs (AMD EPYC).", "r²SCAN+U relaxation, 4 runs (spin-polarised): from 43 s (24 atoms, 72 k-points, 6 steps) to 62 s (24 atoms, 72 k-points, 8 steps) on 16 vCPUs (AMD EPYC), summing to 3.7 min.", "r²SCAN+U single point with band energies, 3 runs (24 atoms, 168 k-points, spin-polarised): from 45 s (bands at 27 k-points) to 88 s (bands at 165 k-points) on 16 vCPUs (AMD EPYC), summing to 3.2 min.", "Together these used 8.4 vCPU-hours."]}}